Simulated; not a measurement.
{"formula": "Bi12TiO20", "space_group": "I23", "property": "point defect", "of": {"defect": "interstitial Bi"}, "method": {"name": "HSE06 supercell at one k-point, with the atoms held where r²SCAN left them after a search in PBEsol, and corrected for its size", "program": "VASP 6.6.1, with our DFT code for the band gap and the permittivities, and pydefect 0.10.1 for the correction", "known_error": "This sort of defect wasn't checked systematically, but donors' levels deeper than 0.1 eV were 0.3 eV from measured ones on average, and anion vacancies' 0.5 eV."}, "notes": ["Charges from +3 to +1 were calculated, in a supercell of 66 atoms whose images lie 10.2 Å apart. There, at one mean-value k-point, away from Γ, VASP relaxed ten defect structures with PBEsol, and then, with r²SCAN, the best at each charge that the defect held. A relaxation stops, often at its first step in the second functional, once it is predicted to gain under 4 meV more in the first or 8 meV in the second, and that gain is counted. One that runs out of steps may have up to 50 meV left. The size correction (after Kumagai and Oba) uses a static permittivity of 42.", "The search stops at a charge of +3, though the defect has more electrons to lose. So a level may be missing where the Fermi level is low.", "Only its likeliest places were calculated, so a lower one may have been missed. Only the nearest neighbours are listed, so longer bonds may be left out.", "In such a compound of Bi and Ti, HSE06's gap may be too wide as well as too narrow, and the levels' depths err with it.", "The remaining notes are on the crystal's structure and ground state.", "With spin–orbit coupling a gap in r²SCAN is usually too narrow, so it needn't be nearer the real one than the gap without."], "caution": "Some of these results are doubtful; see the notes after them.", "values": {"host_band_gap_eV": 3.53, "stable_charges": null, "transition_levels": [{"charges": "+3/+1", "above_valence_band_eV": 2.57, "below_conduction_band_eV": 0.96}, {"charges": "+1/0", "above_valence_band_eV": null, "below_conduction_band_eV": null}]}, "structure": {"cell": {"a": 10.216}, "sites": [["Bi", "24f", 0.0159, 0.1769, 0.3189], ["Ti", "2a", 0, 0, 0], ["O", "8c", 0.1932, 0.1932, 0.1932], ["O", "8c", 0.3967, 0.3967, 0.3967], ["O", "24f", 0.0125, 0.3667, 0.7479]], "relaxed_in": "r²SCAN", "starting_structure": "a calculated one from the Materials Project"}, "ground_state": {"method": "r²SCAN", "program": "our DFT code", "energy_above_hull_meV_per_atom": 0, "magnetic_order": "none"}, "notes_on_the_results": {"notes": ["VASP then ran HSE06 on four of the defect's structures and on the perfect cell, with the atoms held. Those are the states that were stable in r²SCAN or might become so, and the hybrid hasn't tested any other charge. The valence-band top is the perfect cell's highest level, moved by r²SCAN's step from its k-point to the true top, and the gap of 3.5 eV is HSE06's by our DFT code. These values leave out spin–orbit coupling, which narrows the ground state's gap by 0.29 eV.", "The study in r²SCAN has these doubts. No charge more negative than +1 was calculated. The defect may rearrange again to take more carriers, so which of those are stable isn't known. The hybrid ran only on its structures, so a level beside a charge of 0 isn't settled here either.", "As the Fermi level rises through the gap, the defect's charge seems to go from +3 to +1, then 0. (+3/+1) lies 2.57 eV above the valence-band top and 0.96 eV below the conduction-band bottom. It takes more than one electron at once (negative U), and there the charge +2 lies 0.28 eV higher. (+1/0) isn't settled: at a charge of 0, its electron might trap itself in so polar a crystal, and no distortion that would trap it was calculated. It isn't known whether the defect can turn negative.", "Counting from the valence-band top, the study from r²SCAN's energies, in the same gap, has (+3/+1) at 2.50 eV; (+1/0) not settled. Not all of that study's levels are settled.", "At a charge of +3, it has 4 O at 2.10 to 2.29 Å. At a charge of +1, it has 3 O at 2.16 to 2.37 Å, and one Bi atom has moved 1.3 Å away from it.", "The remaining notes are on the crystal's structure and ground state.", "The ground state's band edges weren't searched for again with spin–orbit coupling, so its gap with that may be too wide.", "Without spin–orbit coupling, a wide gap in r²SCAN of an oxide of Bi is typically within about 10% of the measured edge of absorption."]}, "run_times": {"this_property": ["Our DFT code, r²SCAN single point (33 atoms, 5×5×5 k-mesh): 18 s on 16 vCPUs (AMD EPYC).", "Our DFT code, HSE06 single point with band energies (33 atoms, 3×3×3 k-mesh, bands at 2 k-points): 2.4 min on 16 vCPUs (AMD EPYC).", "Our DFT code, r²SCAN single point with band energies (33 atoms, 32 k-points, bands at 4 k-points): 29 s on 4 vCPUs (AMD EPYC).", "Our DFT code, r²SCAN DFPT Γ-point phonons, permittivity and Born charges with their ground state (33 atoms, 3×3×3 k-mesh, further k-points of its own for the field's response): 3.2 min on 16 vCPUs (AMD EPYC).", "pydefect, finite-size charge corrections, 24 runs: 2 to 6 s each on 4 vCPUs (AMD EPYC), summing to 66 s.", "Its runs, timed or not, include those on the perfect crystal, and the semilocal search for the defect's structures."]}}